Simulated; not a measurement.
{"formula": "Co(VO)2(PO4)2·4H2O", "space_group": "P-1", "property": "magnetic ordering temperature, exchange couplings and magnons", "method": {"name": "r²SCAN+U (U = 2.3 eV on Co and 1 eV on V) fit to collinear orders' energies, with a classical Monte Carlo", "program": "The DFT code and UppASD 6.0.2", "known_error": "On oxides and fluorides with a U it was mostly too low, and came within a quarter of the measured ordering temperature for 7 of 9 in our first test but only 1 of 11 in a second, where it gave 0.1 to 2 times the measured one, and it was far too high for a ferromagnetic iodide."}, "notes": ["These values belong to the calculated collinear order, which may well not be the real one, and another order would have others.", "The couplings are from the energies of collinear orders, with the relaxed crystal held. 23 runs were made, in cells of up to 108 atoms. The k-meshes have 8 to 27 points.", "The model leaves out anisotropy, which can hold a collinear order against a small gain.", "The Curie–Weiss temperature is much rougher than an ordering temperature, and can have the wrong sign where couplings compete.", "A coupling's neighbours are the number of such pairs that an atom of its first site has, on average.", "With a U the couplings and magnons may still be too strong. Classical spins order too low, which can hide that in the temperature.", "The remaining notes are on the crystal's structure and ground state.", "The crystal's structure is within 0.1 Å of space group I4/m.", "In our tests on oxides, the gap in r²SCAN with a U missed measured ones by 0.5 eV on average, and was about as often too wide as too narrow.", "r²SCAN+U can choose the wrong magnetic order, or give one to a crystal that really has none.", "With a U, an order of the d orbitals can distort a crystal far more than it really does."], "caution": "Some of these results are doubtful; see the notes after them.", "structure": {"cell": {"a": 6.252, "b": 6.252, "c": 7.977, "alpha": 112.9, "beta": 112.57, "gamma": 90.01}, "sites": [["Co", "1a", 0, 0, 0], ["V", "2i", 0.2756, 0.2764, 0.5533], ["H", "2i", 0.1179, 0.3042, 0.885], ["H", "2i", 0.2428, 0.4178, 0.1232], ["H", "2i", 0.2983, 0.7601, 0.8815], ["H", "2i", 0.4193, 0.8827, 0.1199], ["P", "2i", 0.2501, 0.7498, 0.5001], ["O", "2i", 0.0137, 0.2968, 0.6372], ["O", "2i", 0.1581, 0.1575, 0.3138], ["O", "2i", 0.1917, 0.2702, 0.002], ["O", "2i", 0.2698, 0.8097, 0.0023], ["O", "2i", 0.2952, 0.6211, 0.6372], ["O", "2i", 0.3387, 0.0147, 0.6367], ["O", "2i", 0.3806, 0.6598, 0.3637]], "relaxed_in": "r²SCAN+U (U = 2.3 eV on Co and 1 eV on V)", "starting_structure": "a measured one from the Crystallography Open Database"}, "values": {"neel_temperature_K": null, "mean_field_temperature_K": 38, "curie_weiss_temperature_K": 27, "model_keeps_the_order": false, "magnon_bandwidth_meV": null, "mean_spins_with_what_they_induce_μB": {"Co": 3.0, "V": 1.0}, "chief_couplings": [{"pair": "Co–V", "distance_Å": 3.7, "neighbours": 2, "spins": "parallel", "J_meV": 6.67}, {"pair": "Co–V", "distance_Å": 5.31, "neighbours": 4, "spins": "half opposed", "J_meV": -0.01}, {"pair": "Co–V", "distance_Å": 5.35, "neighbours": 4, "spins": "half opposed", "J_meV": -0.01}, {"pair": "V–V", "distance_Å": 4.48, "neighbours": 4, "spins": "half opposed", "J_meV": 0.16}, {"pair": "V–V", "distance_Å": 5.97, "neighbours": 1, "spins": "parallel", "J_meV": -0.03}, {"pair": "V–V", "distance_Å": 6.25, "neighbours": 4, "spins": "opposed", "J_meV": -0.16}, {"pair": "Co–Co", "distance_Å": 6.25, "neighbours": 2, "spins": "opposed", "J_meV": -0.1}, {"pair": "Co–Co", "distance_Å": 6.25, "neighbours": 2, "spins": "opposed", "J_meV": -0.05}]}, "ground_state": {"method": "r²SCAN+U", "program": "dft", "energy_above_hull_meV_per_atom": 0, "magnetic_order": "antiferromagnetic", "kind_of_order_is_decided_in_this_method": false}, "notes_on_the_results": {"notes": ["They are fitted to E = −Σ J e·e over pairs of unit vectors, so a positive J favours parallel spins. There are 16 couplings, out to 7.3 Å, which take in those of longer bonds. Of the couplings, 2 are too small to tell from none, and taken as none. The fit misses the energies by 0.00 meV per spin, where those energies span 9.6 meV per spin.", "All of one atom's couplings add up to: Co +13.6, V +7.26 meV. In such a sum each counts as positive where it favours this order. In the model, parallel spins lie 0.31 meV per spin above this order, with the structure held.", "Cooled in UppASD, the model ends in a spiral or canted state, 0.02 meV per spin below this order. That gain is 0.4% of the cooled state's energy. In that state the V–V pairs at 4.48 Å that are opposed in this order have a mean cosine of 0.00, and the V–V pairs at 4.48 Å that are parallel in this order have a mean cosine of 0.00.", "In a classical Monte Carlo (UppASD) the cooled state orders at 3.4 K, against 38 K in mean field. Since that state isn't the collinear order that was calculated, only the mean-field figure, which is nearly the same for both, is given as a value. Many other orders have almost the same energy, and the order in which the simulated sample began may only be frozen in, so the Monte Carlo's figure is an upper bound.", "With the same couplings, quantum spins that all had one S would have mean-field and Curie–Weiss temperatures (S + 1)/S times as large as these classical ones. But the model's moments differ in size, and if the real spins do too, no such factor holds.", "The remaining notes are on the crystal's structure and ground state.", "The crystal's relaxation began in space group I4/m with 27 atoms in the primitive cell, and didn't keep that symmetry.", "The magnetic order is undecided, since the lowest states are too close to rank with confidence.", "The gap depends on the order: in r²SCAN+U and on the same k-points, another state, with a net moment of 5.0 μB per formula unit, has a gap that is 0.21 eV narrower."]}, "run_times": {"this_property": ["r²SCAN+U single point, 23 runs (spin-polarised): from 23 s (54 atoms, 3×3×3 k-mesh) to 59 s (108 atoms, 12 k-points) on 16 vCPUs (AMD EPYC), summing to 14 min.", "UppASD, classical Heisenberg Monte Carlo temperature scan with the model's ground state (6 spins and 42 couplings per cell, supercells of some thousands of spins): 35 s on 16 vCPUs (AMD EPYC).", "Together these used 3.9 vCPU-hours."]}}